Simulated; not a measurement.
{"step": "HCHO* → CH2* + O*", "face": "TiN(100)", "about": "Part of a network of reactions for the thermal atomic layer deposition of TiN on itself. The slab was cut from the crystal at rev-vdW-DF2's lattice (a = 4.230 Å), and is 6.4 Å thick, with its lowest 50% of atoms held and N and Ti outermost. In rev-vdW-DF2 it had the lowest surface energy of 6 endings with the film's own formula, of 6 low-index faces that aren't polar, each in its smallest cell. In rev-vdW-DF2's tests of this slab with Cl, CO and an adatom, a finer k-mesh than the energies' moved an energy of adsorption by up to 0.03 eV (1.4%), a wider cell (where the site was the same) by 0.010 eV (0.5%), and more held layers by 0.12 eV (6.2%), where the percentages are of those energies' mean size. Its low work function can bring the program's warning of density in the vacuum, but 7.5 Å more vacuum moved the energies of NH₃, NH₂ and Br by under 0.001 eV (0.1% of their binding). Vibrations are taken on a rigid slab, so by the reduced mass the stretch of a bond to one of its N, other than H's, can be a quarter or more too low.", "method": "Plane-wave PAW DFT in our DFT code. rev-vdW-DF2 made the structures and vibrations, from starts that learned potentials proposed, and r²SCAN+rVV10, optB88-vdW and RPBE are single points on those structures. optB88-vdW is close kin to rev-vdW-DF2, so their agreement shows little, and RPBE has no dispersion, so it binds large fragments too weakly. A star marks what is adsorbed. Each fragment is alone in its cell on a clean face, where a film that grows is crowded and rough. Energies are electronic, with no zero-point energy unless they say so. The slab is Ti48N48, with its lowest 48 atoms held, in a cell of 1.07 nm² by 22.5 Å, with a dipole correction. Its k-mesh is 2×2 shifted for structures and 3×3 for energies, which are extrapolated from a Gaussian smearing of 0.2 eV. Each energy had a search for lower electronic states. rev-vdW-DF2's also tested for a magnet, and the other methods have spin only where it found one. Wavenumbers are with the slab held still, so by the reduced mass the stretch of a bond to one of its atoms is too low, by up to about half where that atom is much the lighter. Reactants and products are each at their lowest found, and apart, from runs that aren't among those timed here. Free molecules and solids were relaxed in rev-vdW-DF2 too, in cells and meshes of their own, and each method has one cutoff for them and the slab. Atoms count as bonded within 1.22 times the sum of their covalent radii plus 0.1 Å, and hollows of different stacking aren't told apart.", "search": "The learned potential PET-MAD began 18 scans and 40 guesses with the bonds half made, and refined the lowest, which it also tried at 24 other places. Another learned potential climbed from 32 copies of the lowest tops. DFT tried 2 of the lowest paths, and a lower one may exist. Moves between sites and conformers are taken to be faster than the step. One calculator jumped between all these structures, which is the likely cause of any warning on its trajectory's energy.", "known_errors": ["Against 15 barriers of small molecules on Ru, Rh, Ir and NiAl, derived from measurements (three are those of functionals that match molecular beams, one of them RPBE), the mean absolute error was 0.41 eV (46% of the mean size) in rev-vdW-DF2, 0.50 (55%) in r²SCAN+rVV10, 0.35 (39%) in optB88-vdW and 0.16 (18%) in RPBE. On average rev-vdW-DF2 put the 7 from the gas 0.56 eV (77%) too low, the 5 splittings on the surface 0.29 eV (31%) too low and the 3 recombinations 0.28 eV (22%) too high. In rev-vdW-DF2, 29 differences between them of over 0.2 eV (0.87 on average) were 58% off, and 86% had the right sign. So rev-vdW-DF2 missed our pass mark (0.2 eV and 25%, with differences under 50% off and 85% right in sign). RPBE met it. Trends between faces are barely tested. No measured case had a halogen, a precursor or a large ligand, or was on Mo or a silicide.", "A random 162 steps were searched again on PET-MAD alone, about three times as hard and from another seed. In rev-vdW-DF2 its top was over 0.1 eV lower (about 14% of a typical barrier) in 24, and that much higher in 11. Only 10 of the lower ones were converged saddles that lead to the products, and those were at most 0.5 eV lower.", "As a test of the program alone, VASP made r²SCAN+rVV10 single points on the same structures for 1099 steps of smaller fragments without spin. Its barriers differed from our DFT code's by a mean 0.004 eV (0.6% of their mean size), and by at most 0.03."], "outcome": "The top is a saddle that was converged on DFT's forces, with a negative curvature along its mode. DFT relaxations from its two sides gave the structures before and after it. Those could stop at 0.05 eV/Å, so either may be a shelf and no true minimum.", "top_above_the_reactants_eV": {"rev-vdW-DF2": 1.04, "r²SCAN+rVV10": 1.07, "optB88-vdW": 0.94, "RPBE": 0.89, "range": "0.18 eV, 18% of their mean size (0.13 eV without RPBE)"}, "top_above_the_free_molecule_eV": {"rev-vdW-DF2": -0.24, "r²SCAN+rVV10": -0.59, "optB88-vdW": -0.46, "RPBE": 0.2, "range": "0.79 eV, 212% of their mean size (0.35 eV without RPBE)", "signs": "differ, but only by RPBE's"}, "reaction_energy_eV": {"rev-vdW-DF2": 0.23, "r²SCAN+rVV10": 0.23, "optB88-vdW": 0.23, "RPBE": 0.17, "range": "0.06 eV, 28% of their mean size (0.00 eV without RPBE)", "signs": "agree"}, "rates": {"about": "By transition-state theory, at kT/h over the highest in free energy of the top and the two sides, with no tunnelling, diffusion or count of equivalent paths. Where two fragments meet, a constant is per site, and is to be multiplied by both coverages. The adsorbate's atoms vibrate harmonically on a rigid slab, with imaginary modes and those under 50 cm⁻¹ raised to that, which understates the entropy of what is loosely bound.", "°C": [200, 300, 400], "forward": {"rev-vdW-DF2_zero_point_change_to_the_top_eV": -0.07, "rev-vdW-DF2_prefactor_over_the_top_at_300_°C_per_s": "1.3e+13", "log10_rate_constant_per_s": {"rev-vdW-DF2": [2.7, 4.6, 5.9], "r²SCAN+rVV10": [2.4, 4.3, 5.7], "optB88-vdW": [3.7, 5.4, 6.6], "RPBE": [4.3, 5.9, 7.0], "range": [1.9, 1.6, 1.3], "range_without_RPBE": [1.3, 1.1, 0.9]}}, "backward": {"rev-vdW-DF2_zero_point_change_to_the_top_eV": -0.04, "rev-vdW-DF2_prefactor_over_the_top_at_300_°C_per_s": "4.8e+12", "log10_rate_constant_per_s": {"rev-vdW-DF2": [4.4, 5.9, 7.0], "r²SCAN+rVV10": [4.1, 5.6, 6.7], "optB88-vdW": [5.4, 6.7, 7.6], "RPBE": [5.4, 6.7, 7.6], "range": [1.3, 1.1, 0.9], "range_without_RPBE": [1.3, 1.1, 0.9]}}, "from_the_gas": {"about": "Of an ideal gas that is trapped at every collision, and then either leaves or takes this step, on 15 sites a nm².", "collisions_per_site_and_s_at_10_Pa": [15000.0, 13000.0, 12000.0], "log10_chance_per_collision": {"rev-vdW-DF2": [-1.5, -1.8, -2.0], "r²SCAN+rVV10": [0.0, 0.0, -0.1], "optB88-vdW": [-0.1, -0.3, -0.5], "RPBE": [-6.1, -5.7, -5.3], "range": [6.1, 5.7, 5.2], "range_without_RPBE": [1.5, 1.8, 1.9]}}}, "in_rev-vdW-DF2": {"apart": {"HCHO*": "C to 1 Ti; O to 1 Ti", "CH2*": "C to 1 N and 1 Ti", "O*": "O to 1 Ti"}, "along_the_path": {"before": {"eV_against_the_top_on_the_structures_mesh": -1.07, "parting_C1–O4_Å": 1.43, "bonded": "C to 1 Ti; O to 1 Ti"}, "top": {"eV_against_the_top_on_the_structures_mesh": 0.0, "parting_C1–O4_Å": 2.23, "bonded": "C to 1 Ti; O to 1 Ti"}, "after": {"eV_against_the_top_on_the_structures_mesh": -0.09, "parting_C1–O4_Å": 2.79, "bonded": "C to 1 Ti; O to 1 Ti"}}, "at_the_top": {"bonds_to_the_slab_Å": {"C1–Ti(s)": [2.1], "O4–Ti(s)": [1.69]}, "own_bonds_Å": {"C1–H2": 1.1, "C1–H3": 1.1}, "bader_charge_e": -1.2, "bader_charges_e": {"C1": -0.37, "H2": 0.03, "H3": 0.03, "O4": -0.88}, "work_function_eV": {"clean": 3.17, "with_it": 3.96}, "d_band_centre_of_the_bonded_atoms_when_clean_eV": 0.79, "largest_move_of_a_slab_atom_Å": 0.63, "wavenumbers_cm-1": "269i 154 180 184 435 526 655 730 875 1328 2967 3048", "structure_Å": "C1 0.00 0.00 2.07; H2 -0.80 0.42 2.70; H3 0.70 -0.57 2.70; O4 -1.23 -1.86 2.17; Ti(s) 0.37 0.54 0.07; Ti(s) -1.23 -1.85 0.48"}}, "notes": ["No barrier was sought between the gas and its adsorbed state."], "run_times": ["a search for a fragment's poses with the learned potential PET-MAD (100 atoms): 212 s on 16 vCPUs (Intel Xeon).", "a search for a step's saddles with the learned potential PET-MAD (100 atoms): 1,601 s on 16 vCPUs (Intel Xeon).", "rev-vdW-DF2 search for a saddle and its ends in our DFT code, with the learned potential PET-MAD choosing the steps (100 atoms): 416 s on 16 vCPUs (AMD EPYC).", "rev-vdW-DF2 relaxation of a slab in our DFT code (96 atoms): 72 s on 16 vCPUs (Intel Xeon).", "rev-vdW-DF2 single point on a slab in our DFT code, with a search for lower electronic states, 3 runs (96 to 100 atoms): 50 to 520 s each on 16 vCPUs (AMD EPYC, Intel Xeon).", "r²SCAN+rVV10 single point on a slab in our DFT code, with a search for lower electronic states, 2 runs (96 to 100 atoms): 131 to 151 s each on 16 vCPUs (AMD EPYC).", "optB88-vdW single point on a slab in our DFT code, with a search for lower electronic states, 2 runs (96 to 100 atoms): 44 to 105 s each on 16 vCPUs (AMD EPYC, Intel Xeon).", "RPBE single point on a slab in our DFT code, with a search for lower electronic states, 2 runs (96 to 100 atoms): 43 to 47 s each on 16 vCPUs (Intel Xeon).", "searches for saddles and their ends with a learned potential, and not DFT (100 atoms): 15 s on one shared H100.", "rev-vdW-DF2 force constants of an adsorbate by finite differences in our DFT code (100 atoms): 342 s on 16 vCPUs (AMD EPYC)."]}